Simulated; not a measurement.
{"formula": "MgTa2O6", "space_group": "P4_2/mnm", "property": "point defect", "of": {"defect": "interstitial Ta"}, "method": {"name": "r²SCAN supercell at one k-point, searched from several starting structures in PBEsol, corrected for its size, and set against HSE06's band edges", "program": "VASP 6.6.1, with our DFT code for the band edges and the permittivity, and pydefect 0.10.1 for the correction", "known_error": "This sort of defect wasn't checked systematically, but donors' levels deeper than 0.1 eV were 0.4 eV from measured ones on average, and anion vacancies' 0.6 eV; formation energies were 0.5 eV off for Schottky and Frenkel pairs, nearly all in halides, and a like calculation of neutral oxygen vacancies was 0.8 eV off."}, "notes": ["Charges from +5 to −1 were calculated, in a supercell of 90 atoms whose images lie 10.3 Å apart. There, at one mean-value k-point, away from Γ, VASP relaxed 18 defect structures with PBEsol, and then, with r²SCAN, the best at each charge that the defect held. A relaxation stops, often at its first step in the second functional, once it is predicted to gain under 4 meV more in the first or 8 meV in the second, and that gain is counted. One that runs out of steps may have up to 50 meV left. The size correction (after Kumagai and Oba) uses a static permittivity of 31 to 32 by axis.", "The remaining notes are on the crystal's structure and ground state.", "A real form can lie above another if it is made at high pressure or temperature. DFT can also misrank two forms, as r²SCAN puts rutile above anatase, and hcp Co above bcc.", "In a wide-gap oxide of Ti, V, Nb, Ta, Mo or W, the gap in r²SCAN is typically 0 to 15% below the measured edge of absorption, by our tests."], "caution": "Some of these results are doubtful; see the notes after them.", "structure": {"cell": {"a": 4.724, "c": 9.191}, "sites": [["Mg", "2a", 0, 0, 0], ["Ta", "4e", 0, 0, 0.3322], ["O", "4f", 0.3106, 0.3106, 0], ["O", "8j", 0.2977, 0.2977, 0.3244]], "relaxed_in": "r²SCAN", "starting_structure": "a measured one from the Crystallography Open Database"}, "values": {"host_band_gap_eV": 4.4, "stable_charges": [5, 3, 1, 0, -1], "transition_levels": [{"charges": "+5/+3", "above_valence_band_eV": 3.24, "below_conduction_band_eV": 1.17}, {"charges": "+3/+1", "above_valence_band_eV": 3.45, "below_conduction_band_eV": 0.96}, {"charges": "+1/0", "above_valence_band_eV": 3.72, "below_conduction_band_eV": 0.69}, {"charges": "0/-1", "above_valence_band_eV": 3.98, "below_conduction_band_eV": 0.43}], "formation_energy_with_fermi_level_at_valence_band_top_eV": {"+5": -13.57, "+4": -10.19, "+3": -7.09, "+2": -3.54, "+1": -0.2, "0": 3.52, "-1": 7.49}, "formation_energy_with_fermi_level_in_mid_gap_eV": -2.56, "growth_for_these_energies": {"favours_the_defect": "most", "chemical_potentials_from_elements_at_0_K_eV": {"Ta": 0.0}, "in_equilibrium_with": ["elemental Ta"]}, "opposite_growth": {"chemical_potentials_from_elements_at_0_K_eV": {"Ta": -8.31}, "in_equilibrium_with": ["O₂ gas at 1000 K and 1 bar", "solid Mg₄Ta₂O₉ from the Materials Project"], "adds_to_formation_energy_eV": 8.31}, "unpaired_electrons": {"+5": 0, "+3": 0, "+1": 0, "0": 1, "-1": 0}, "capture_of_a_carrier": {"charge_before": 3, "captures": "hole", "zero_phonon_line_eV": 3.09, "relaxation_energy_eV": 0.86, "mean_phonon_energy_meV": 64, "huang_rhys_factor": 13.6, "classical_barrier_to_nonradiative_capture_eV": 1.44, "emission_peak_if_radiative_eV": 2.23, "emission_width_at_300_K_eV": 0.6}}, "ground_state": {"method": "r²SCAN", "program": "our DFT code", "energy_above_hull_meV_per_atom": 6, "magnetic_order": "none"}, "notes_on_the_results": {"notes": ["Aligned by the mean electrostatic potential, HSE06's valence-band top lies 0.72 eV below r²SCAN's, and its conduction-band bottom 0.31 eV above r²SCAN's, whose gap is 3.37 eV with the supercell's settings. These values leave out spin–orbit coupling, which hardly changes the ground state's gap. Unless it is said below, a deep level stays put while those edges move, so its depth changes by that edge's shift.", "The level (+5/+3) takes more than one electron at once (negative U), and there the charge +4 lies 0.14 eV higher. The level (+3/+1) takes more than one electron at once (negative U), and there the charge +2 lies 0.10 eV higher.", "At a charge of +3, it has 6 O at 2.01 to 2.11 Å. At a charge of +1, it has 6 O at 2.06 to 2.15 Å. At a charge of +5, it has 6 O at 1.89 to 2.17 Å, and one Mg atom has moved 1.4 Å away from it. At a charge of 0, with one unpaired electron and 77% of the atoms' spin on three Ta, it has 6 O at 2.10 to 2.18 Å. At a charge of −1, it has 6 O at 2.09 to 2.20 Å.", "At a charge of +3 the defect can capture a hole from the valence-band top, which frees 3.09 eV. The atoms then move, by 3.2 amu^½ Å in mass-weighted distance, and give 0.86 eV to phonons, so the emission peaks at 2.23 eV. Of that relaxation, 0.32 eV is the correction for the cell's size, mostly for the ions' polarisation beyond it. The motion and its forces are only those within the cell. By the forces that set off that motion, the phonons' mean energy is 64 meV, and so the Huang–Rhys factor is 14. That makes the band 0.55 eV wide at half its height in the cold, and 0.60 eV at 300 K. The two states' parabolas cross 1.4 eV up, which is the classical barrier to capture without light. Any error in HSE06's gap passes into these energies. This capture is at the level (+4/+3), 3.09 eV above the valence-band top and 1.31 eV below the conduction-band bottom. That isn't among the levels above, since the state at a charge of +4 misses being stable by 0.14 eV where it comes nearest. In that state, with one unpaired electron and 45% of the atoms' spin on one Ta, it has 6 O at 1.98 to 2.07 Å. Stiff modes rule the phonons' mean energy, so the Huang–Rhys factor is a lower bound. The hole is taken from its band's edge, though by this method it first traps itself in this crystal, by 0.43 eV, which would lower the zero-phonon line by as much. In our tests in GaN, this method's emission peaks were 0.15 to 0.9 eV too low.", "Where Ta has a partly filled d or f shell, its levels are less sure, since r²SCAN misplaces such a shell. At a charge of +5 the correction for the cell's size is 2.2 eV. It takes the charge as a point, and hasn't been tested here at so high a charge, so what rests on that state is less sure than usual.", "O₂ is taken as no richer than at 1000 K and 1 bar, and all else is at 0 K. With the Fermi level less than 2.71 eV above the valence-band top its energy is below zero, so it would form until it had pushed the Fermi level back.", "The size correction reaches 2.2 eV, so the energy at a charge of +5 and +4 is less sure. By this method, the last electron at a charge of −1 is bound hardly more deeply, if at all, than one that traps itself in the perfect crystal, which gains 0.30 eV with its self-interaction avoided. So it may belong or pass to the host, and that charge may not be stable. Each charge's spin was chosen in PBEsol, at a k-point that splits degenerate levels, so a higher one may be the true one. Only its likeliest places were calculated, so a lower one may have been missed. Only the nearest neighbours are listed, so longer bonds may be left out. In such a compound of Ta, HSE06's gap may be too wide as well as too narrow, and the levels' depths err with it. The edges' error also passes into the formation energies of charged states, and of those with a shallow or localised carrier.", "The remaining notes are on the crystal's structure and ground state.", "The crystal lies 6 meV per atom above another structure of this formula, one built by analogy with a form of CdTa₂O₆, in space group Pbcn."]}, "run_times": {"this_property": ["Our DFT code, r²SCAN single point (18 atoms, 75 k-points): 5 s on 4 vCPUs (Intel Xeon 6975P-C).", "Our DFT code, HSE06 single point with band energies (18 atoms, 32 k-points, bands at 1 k-point): 23 s on 16 vCPUs (AMD EPYC).", "Our DFT code, r²SCAN single point with band energies (18 atoms, 108 k-points, bands at 4 k-points): 11 s on 4 vCPUs (AMD EPYC).", "Our DFT code, r²SCAN DFPT Γ-point phonons, permittivity and Born charges with their ground state (18 atoms, 75 k-points, further k-points of its own for the field's response): 22 s on 16 vCPUs (AMD EPYC).", "pydefect, finite-size charge corrections, 24 runs: 2 to 3 s each on 4 vCPUs, summing to 55 s.", "Its runs, timed or not, include those on the perfect crystal, and any on an element, but not those behind its hull of competing phases."]}}